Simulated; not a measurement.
{"formula": "HfZrC2", "space_group": "P4/mmm", "property": "lattice thermal conductivity", "of": {"temperature_K": 300}, "method": {"name": "the phonons' Boltzmann equation with three-phonon, four-phonon and isotope scattering but none by electrons, and wave-like tunnelling between branches, on forces from r²SCAN", "program": "The DFT code, phono3py 4.13 and FourPhonon 1.3, with our own scripts for the force constants", "known_error": "In our test on six metals, against the lattice's part in published calculations that have the electrons' scattering, three came within 15% and three were about 2 to 4 times too high, and four carbides and nitrides that we checked for their high values were 4 to 9 times too high."}, "notes": ["Hf and Zr are ordered here on sites with like surroundings, over which a real sample may mix them at random. The conductivity is the ordered model's. Scattering by disorder is left out, so the disordered alloy's may be several times lower, above all where it mixes unlike masses.", "The conductivity is a mean over directions, for the perfect lattice as it is at 0 K, whether or not that survives to this temperature.", "The force constants were fitted to the forces in 96 randomly displaced supercells, without the long-range forces of Born charges, which need a gap.", "In r²SCAN the crystal has no gap, or one of under 0.1 eV. Heat that electrons carry, which is most of a good metal's, is left out, and so is their scattering of phonons. In our test, InAs, InSb and black phosphorus, whose calculated gaps are under 0.1 eV, came within 13% of their measured conductivities. Cu, TiC and θ-TaN came within 15% of the lattice's part in published calculations that have that scattering, but W was 4 times as high. Al was about 2 to 3.5 times as high as published even without it.", "The strongest bonds set the cubic forces' share, which says little of a loosely held atom.", "The carriers' medians are weighted by the heat that each mode carries, and that of the free path needn't be the product of the other two. These medians follow whichever modes still carry the heat, so more scattering can raise them.", "Branches are counted from the lowest at each wavevector.", "The phonons' mesh has 3,757 wavevectors, and a listed mode's share of the heat is that of all its equivalent wavevectors together. The modes nearest Γ also stand for the longer waves that the mesh misses, so their shares, and those of the lowest frequencies, depend on the mesh.", "The grains' walls are taken to scatter every phonon.", "The heat capacity and the diffusivity too are the vibrations' alone.", "The supercells' electrons are smeared by 0.2 eV, which weakens any anomaly that comes from the Fermi surface.", "Wavevectors q are in the reciprocal axes of the conventional cell.", "The values leave out spin–orbit coupling."], "values": {"conductivity_W_per_m_K": 38, "conductivity_by_axis_W_per_m_K": {"a": 42, "b": 42, "c": 30}, "isotopically_pure_conductivity_W_per_m_K": 47, "conductivity_in_100_nm_grains_W_per_m_K": 21, "lattice_thermal_diffusivity_mm2_per_s": 16, "isochoric_heat_capacity_MJ_per_m3_K": 2.45, "heat_carriers": {"median_free_path_nm": 74, "median_speed_km_per_s": 3.3, "median_lifetime_ps": 25, "percent_of_heat_capacity_that_carries_half_the_heat": 3.4}, "frequency_below_which_heat_is_carried_cm-1": {"50%": 117, "90%": 253}, "percent_of_heat_by_frequency_cm-1": {"0 to 100": 41, "100 to 200": 36, "200 to 300": 16, "300 to 400": 0, "400 to 500": 2, "500 to 600": 4, "over 600": 1}, "percent_of_heat_by_branch": {"1": 18, "2": 26, "3": 27, "4": 8, "5": 11, "6": 3, "7 to 12": 7}, "modes_that_carry_the_most_heat": [{"branch": 3, "at": "q = (1/17, 0, 0)", "equivalent_wavevectors": 4, "frequency_cm-1": 41, "speed_km_per_s": 6.7, "lifetime_ps": 190, "percent_of_heat": 3.8}, {"branch": 3, "at": "q = (1/17, 0, 1/13)", "equivalent_wavevectors": 8, "frequency_cm-1": 55, "speed_km_per_s": 6.5, "lifetime_ps": 90, "percent_of_heat": 2.7}, {"branch": 1, "at": "q = (1/17, 0, 0)", "equivalent_wavevectors": 4, "frequency_cm-1": 25, "speed_km_per_s": 4.2, "lifetime_ps": 270, "percent_of_heat": 2.0}, {"branch": 2, "at": "q = (1/17, 1/17, 0)", "equivalent_wavevectors": 4, "frequency_cm-1": 37, "speed_km_per_s": 4.2, "lifetime_ps": 270, "percent_of_heat": 1.7}, {"branch": 2, "at": "q = (1/17, 1/17, 1/13)", "equivalent_wavevectors": 8, "frequency_cm-1": 43, "speed_km_per_s": 4.1, "lifetime_ps": 150, "percent_of_heat": 1.6}, {"branch": 3, "at": "q = (2/17, 0, 1/13)", "equivalent_wavevectors": 8, "frequency_cm-1": 86, "speed_km_per_s": 6.0, "lifetime_ps": 68, "percent_of_heat": 1.3}, {"branch": 3, "at": "q = (1/17, 1/17, 1/13)", "equivalent_wavevectors": 8, "frequency_cm-1": 67, "speed_km_per_s": 6.2, "lifetime_ps": 40, "percent_of_heat": 1.0}, {"branch": 1, "at": "q = (1/17, 0, 1/13)", "equivalent_wavevectors": 8, "frequency_cm-1": 34, "speed_km_per_s": 4.1, "lifetime_ps": 79, "percent_of_heat": 1.0}], "heat_capacity_weighted_anharmonic_linewidth_percent_of_frequency": 0.54, "cubic_forces_at_classical_thermal_displacements_percent_of_harmonic": 9, "four_phonon_percent_of_heat_carrying_phonons_scattering": 4, "tunnelling_percent_of_conductivity": 0}, "structure": {"cell": {"a": 3.306, "c": 4.676}, "sites": [["Hf", "1a", 0, 0, 0], ["Zr", "1d", 0.5, 0.5, 0.5], ["C", "1b", 0, 0, 0.5], ["C", "1c", 0.5, 0.5, 0]], "relaxed_in": "r²SCAN", "starting_structure": "a calculated one from the Materials Project"}, "ground_state": {"method": "r²SCAN", "program": "dft", "energy_above_hull_meV_per_atom": 5, "magnetic_order": "none"}, "notes_on_the_results": {"notes": ["The conductivity would be 4% higher without four-phonon scattering, and 1% lower in the relaxation-time approximation.", "Our own correction for the longest sound waves, which phono3py's mesh samples poorly, gives 8% of the conductivity.", "A separate calculation of its harmonic spectrum, by frozen waves, found no imaginary mode at its own wavevectors."]}, "run_times": {"this_property": ["Drawing of randomly displaced supercells: 1 s on 4 vCPUs (AMD EPYC).", "r²SCAN single point, 96 runs: from 7 s (16 atoms, 96 k-points) to 64 s (32 atoms, 60 k-points) on 16 vCPUs, summing to 35 min.", "r²SCAN single point, 4 runs (16 atoms): from 15 s (4×4×4 k-mesh) to 21 s (90 k-points) on 4 vCPUs (AMD EPYC), summing to 69 s.", "phono3py and FourPhonon, phonon Boltzmann transport with three-phonon scattering and randomly sampled four-phonon processes, after a fit of force constants to given forces (4 atoms, 3,757 three-phonon q-points): 1.9 min on 16 vCPUs (Intel Xeon).", "Together these used 10 vCPU-hours."]}}